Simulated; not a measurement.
{"formula": "Nd(SeO3)Cl", "space_group": "Pnma", "property": "electric field gradients and quadrupole couplings", "method": {"name": "r²SCAN", "program": "our DFT code", "known_error": "In our tests on 74 crystals, 83 quadrupole couplings of various elements lay typically 10% from the measured ones, and within 25% four times in five, though small ones can be far off."}, "notes": ["The gradients are for atoms at rest. Vzz is the tensor's principal value of largest size. A coupling is the size of eQVzz/h, for the isotope's tabulated quadrupole moment Q (Stone, IAEA, INDC(NDS)-0833, 2021). A site's number counts its element's sites in the structure's order.", "Any hyperfine field from the 4f moments of Nd is left out.", "The remaining notes are on the crystal's structure and ground state.", "Nd is calculated as trivalent, with its 4f electrons held in the core, so their moment and levels are left out. Its PAW file is pslibrary's, regenerated with an added f projector that was set by agreement with VASP.", "The gap in r²SCAN is usually too narrow, but the 4f levels that are left out, above all Pr's and Tb's, can really lie inside a wide gap, and make the real one narrower still."], "caution": "Some of these results are doubtful; see the notes after them.", "structure": {"cell": {"a": 11.212, "b": 5.354, "c": 13.582}, "sites": [["Nd", "4c", 0.0702, 0.25, 0.0999], ["Nd", "4c", 0.4274, 0.25, 0.1448], ["Se", "4c", 0.1539, 0.25, 0.8169], ["Se", "4c", 0.2609, 0.25, 0.5298], ["Cl", "4c", 0.1674, 0.25, 0.2985], ["Cl", "4c", 0.4814, 0.25, 0.9305], ["O", "4c", 0.1581, 0.25, 0.9398], ["O", "4c", 0.4149, 0.25, 0.5277], ["O", "8d", 0.0589, 0.0031, 0.7929], ["O", "8d", 0.2439, 0.0055, 0.6093]], "relaxed_in": "r²SCAN", "starting_structure": "a measured one from the Crystallography Open Database"}, "values": {"sites": {"Nd1": {"Vzz_1e21_V_per_m2": null}, "Nd2": {"Vzz_1e21_V_per_m2": null}, "Se1": {"Vzz_1e21_V_per_m2": -37.0, "asymmetry": 0.08}, "Se2": {"Vzz_1e21_V_per_m2": -35.8, "asymmetry": 0.02}, "Cl1": {"Vzz_1e21_V_per_m2": -4.63, "asymmetry": 0.35, "Vzz_axis": "along b", "isotope": "35Cl", "quadrupole_coupling_size_MHz": 9.14, "highest_NQR_line_MHz": 4.67}, "Cl2": {"Vzz_1e21_V_per_m2": -3.44, "asymmetry": 0.09, "Vzz_axis": "at 72° to its shortest bond (to Nd)", "isotope": "35Cl", "quadrupole_coupling_size_MHz": 6.8, "highest_NQR_line_MHz": 3.4}, "O1": {"Vzz_1e21_V_per_m2": 14.1, "asymmetry": 0.18, "isotope": "17O", "quadrupole_coupling_size_MHz": 8.71, "highest_NQR_line_MHz": 2.6}, "O2": {"Vzz_1e21_V_per_m2": 13.2, "asymmetry": 0.26, "isotope": "17O", "quadrupole_coupling_size_MHz": 8.15, "highest_NQR_line_MHz": 2.41}, "O3": {"Vzz_1e21_V_per_m2": 13.1, "asymmetry": 0.27, "isotope": "17O", "quadrupole_coupling_size_MHz": 8.12, "highest_NQR_line_MHz": 2.4}, "O4": {"Vzz_1e21_V_per_m2": 13.3, "asymmetry": 0.27, "isotope": "17O", "quadrupole_coupling_size_MHz": 8.26, "highest_NQR_line_MHz": 2.44}}}, "ground_state": {"method": "r²SCAN", "program": "our DFT code", "energy_above_hull_meV_per_atom": 0, "magnetic_order_without_4f_moments": "none"}, "notes_on_the_results": {"notes": ["In 10²¹ V/m², Vzz comes out as −14.9 (asymmetry 0.92) at Nd1 and −11.8 (asymmetry 0.71) at Nd2. That isn't given as a value, since the 4f electrons are frozen as a round shell, which leaves out their own gradient.", "By Löwdin's projections, Cl1's p orbital along the axis of Vzz holds 1.91 electrons, and the two across it 1.81 each on average; Cl2's p orbital along the axis of Vzz holds 1.89 electrons, and the two across it 1.82 each on average. These counts move charge from anions to cations, so they compare only between sites with like neighbours, and to about 0.03 electron. In our tests an imbalance of under 0.2 electron followed the gradient poorly.", "Where the asymmetry is near 1, Vzz's sign and axis say little.", "The remaining notes are on the crystal's structure and ground state.", "Learned potentials relaxed some other structures of this formula and put them higher, and DFT didn't calculate them, so one may still be lower."]}, "run_times": {"this_property": ["Our DFT code, r²SCAN single point with electric field gradients (48 atoms, 60 k-points): 39 s on 16 vCPUs (AMD EPYC).", "Our DFT code, r²SCAN single point (48 atoms, 60 k-points): 46 s on 16 vCPUs (AMD EPYC).", "Together these used 23 vCPU-minutes."]}}